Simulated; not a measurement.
{"formula": "SrPd4Si", "space_group": "Pmma", "property": "orbital make-up of the electronic states", "method": {"name": "r²SCAN, with Löwdin's projections of the states", "program": "our DFT code", "known_error": "In our tests on 61 crystals, our DFT code and VASP agreed within 0.05 eV on a centre and 1 point on a share nine times in ten, but another choice of orbitals often changes a share by 10 to 60% of itself, and typically moves a centre by 0.1 eV, or by 0.3 for an early metal's d and 0.7 for a metal's p."}, "notes": ["Our DFT code projects the states on free atoms' orbitals, made orthogonal by Löwdin's method, and our own script averages over energy, so counts and shares are approximate.", "A shell's centre is the mean energy of the middle 80% of its filled states, over all its element's atoms, and its marks are the means around their 10% and 90% points. Its count includes its share of the bonds, so a formally empty shell has one too.", "Energies are from the Fermi level, and states are counted down to −12 eV, or −17 for Si 3p. A shell may have gaps between its marks, so its centre is a mean and needn't be a level. Weight in a distant band can pull a mark far out, and the centre too.", "Densities of states are of both spins, and are converged to about 5%, except beside narrow peaks and in dips. Those at the Fermi level are averaged over about 0.1 eV, so beside a steep edge they take in its tail.", "The rest of the states lies in shells that aren't named, such as most elements' outer s, or in no orbital, as between the atoms. Most metals' empty p shells aren't projected on, so their neighbours' counts and shares take in part of that weight.", "The empty d shell of Sr is projected on for the shares, and not for the counts.", "The d shell of Sr is wide enough to take in part of the neighbours' states, so its weight at the Fermi level can be too high."], "values": {"filled_shells": {"Pd 4d": {"electrons_per_atom": 9.4, "centre_eV": -2.94, "lower_mark_eV": -4.9, "upper_mark_eV": -1.3}, "Si 3p": {"electrons_per_atom": 2.7, "centre_eV": -4.48, "lower_mark_eV": -6.0, "upper_mark_eV": -0.9}}, "states_at_the_fermi_level_per_eV_per_atom": 0.33, "mean_states_per_eV_per_atom_in_ranges_from_the_fermi_level": {"−1.5 to 0 eV": 0.74, "−0.3 to 0 eV": 0.31, "0 to 0.3 eV": 0.34, "0 to 1.5 eV": 0.39}, "shares_at_the_fermi_level_percent": {"Pd 4d": 34, "Sr 4d": 18, "Si 3p": 12, "the rest": 36}, "states_at_the_fermi_level_per_eV_per_atom_of_its_element": {"Sr 4d": 0.35, "Pd 4d": 0.17, "Si 3p": 0.25}}, "structure": {"cell": {"a": 7.884, "b": 3.834, "c": 7.151}, "sites": [["Sr", "2e", 0.25, 0, 0.3755], ["Pd", "2a", 0, 0, 0], ["Pd", "2f", 0.25, 0.5, 0.0442], ["Pd", "4j", 0.0697, 0.5, 0.7096], ["Si", "2e", 0.25, 0, 0.8125]], "relaxed_in": "r²SCAN", "starting_structure": "a calculated one from the Alexandria database"}, "ground_state": {"method": "r²SCAN", "program": "our DFT code", "energy_above_hull_meV_per_atom": 112, "magnetic_order": "none"}, "notes_on_the_results": {"notes": ["Within 1.5 eV of the Fermi level the density of states, per eV and atom and averaged over about 0.1 eV, is highest (1.61) at −1.30 eV. Within 1.5 eV of the Fermi level it is lowest (0.23) at +0.35 eV.", "The remaining notes are on the crystal's structure and ground state.", "Another structure of this formula, one from OQMD in space group Pnma, lies 84 meV per atom below the crystal."]}, "run_times": {"this_property": ["Our DFT code, r²SCAN single point with density of states, 2 runs (12 atoms, 225 k-points, 1,377-point k-mesh for the density of states): 31 to 43 s each on 16 vCPUs (Intel Xeon).", "Of these, the runs added for the analysis of the shells (methods run: r²SCAN) used 8.3 vCPU-minutes.", "Of these, the runs added for the analysis of the Fermi level (methods run: r²SCAN) used 11 vCPU-minutes.", "A calculation may also rest on runs that weren't added for it."]}}